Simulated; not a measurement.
{"formula": "Ca2CuP2", "space_group": "C2/m", "property": "Bader charges", "method": {"name": "r²SCAN, with Bader's analysis of the density", "program": "our DFT code", "known_error": "In our tests on over 100 crystals, our DFT code's and VASP's mean charges of an element differed by 0.01 e in the median, and by about 0.3 e at most, in perchlorates, where our DFT code's match a calculation with all the electrons."}, "notes": ["Sites are numbered by element in the order of the structure's list, and are given only where an element's atoms differ by 0.05 e or more.", "A Bader charge is not an oxidation state: in a salt it's usually smaller, and in an alloy it also counts how the atoms share the space.", "Our own script averages the atoms' charges, and gives any maximum of the density on a bond between two like atoms of a non-metal or metalloid to those atoms.", "Electrons between the atoms, as in an electride, count as an atom's unless the density has a maximum there."], "values": {"mean_charges_e": {"Ca": 1.42, "Cu": -0.11, "P": -1.36}, "charges_of_unlike_sites_e": {"P1": -0.99, "P2": -1.73}, "mean_basin_volumes_Å3": {"Ca": 13.8, "Cu": 16.8, "P": 28.2}}, "structure": {"cell": {"a": 10.676, "b": 3.998, "c": 10.08, "beta": 110.46}, "sites": [["Ca", "4i", 0.0903, 0, 0.4086], ["Ca", "4i", 0.3014, 0, 0.8518], ["Cu", "4i", 0.4245, 0, 0.1761], ["P", "4i", 0.0436, 0, 0.913], ["P", "4i", 0.3417, 0, 0.3561]], "relaxed_in": "r²SCAN", "starting_structure": "a calculated one from the Alexandria database"}, "ground_state": {"method": "r²SCAN", "program": "our DFT code", "energy_above_hull_meV_per_atom": 75, "magnetic_order": "none"}, "run_times": {"this_property": ["Our DFT code, r²SCAN single point with Bader charges (10 atoms, 540 k-points): 13 s on 16 vCPUs (AMD EPYC)."]}}